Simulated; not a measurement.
{"formula": "Ba4OSe3", "space_group": "Pmm2", "property": "electronic permittivity and Born charges", "method": {"name": "HSE06 perturbation theory, with the ions held, on the structure from r²SCAN+rVV10", "program": "dft", "known_error": "In our tests of HSE06 on 19 crystals without moments, the electronic permittivity was typically 2% from the measured one, and at worst 35% too low."}, "notes": ["The indices and the reflectance, at normal incidence, hold well below the gap and above the vibrations, and the polarisability is by Clausius and Mossotti's relation. A single permittivity is a mean over directions, and the single index and the reflectance follow from the mean electronic permittivity. The principal indices are listed lowest first, and the birefringence is their spread.", "Tensors have x along a and y in the plane of a and b, and a Born tensor is that of the atom at its site's listed position, with a row for each direction of the field. An element's sites are numbered in the structure's order.", "The remaining notes are on the crystal's structure and ground state.", "The gap in r²SCAN+rVV10 is typically 20 to 30% too narrow, by our tests."], "caution": "Some of these results are doubtful; see the notes after them.", "values": {"electronic_permittivity": 4.46, "refractive_index": 2.11, "principal_refractive_indices": [2.109, 2.113, 2.114], "birefringence": 0.004, "reflectance_below_the_gap": 0.128, "electronic_polarisability_Å3_per_formula_unit": 33.7, "electronic_permittivity_tensor": [[4.45, 0, 0], [0, 4.47, 0], [0, 0, 4.47]], "born_charges_e": [{"site": "Ba1", "mean": 2.41, "tensor": [[2.42, 0, 0], [0, 2.59, 0], [0, 0, 2.22]]}, {"site": "Ba2", "mean": 2.48, "tensor": [[2.49, 0, 0], [0, 2.44, 0], [0, 0, 2.51]]}, {"site": "Ba3", "mean": 2.59, "tensor": [[2.51, 0, 0], [0, 2.57, -0.13], [0, -0.15, 2.67]]}, {"site": "O", "mean": -2.72, "tensor": [[-2.67, 0, 0], [0, -2.75, 0], [0, 0, -2.73]]}, {"site": "Se1", "mean": -2.44, "tensor": [[-2.37, 0, 0], [0, -2.4, 0], [0, 0, -2.56]]}, {"site": "Se2", "mean": -2.45, "tensor": [[-2.44, 0, 0], [0, -2.52, -0.13], [0, -0.09, -2.4]]}]}, "structure": {"cell": {"a": 4.442, "b": 9.029, "c": 6.563}, "sites": [["Ba", "1a", 0, 0, 0], ["Ba", "1b", 0, 0.5, 0.0693], ["Ba", "2h", 0.5, 0.2184, 0.5637], ["O", "1a", 0, 0, 0.6225], ["Se", "1b", 0, 0.5, 0.5705], ["Se", "2h", 0.5, 0.2449, 0.0714]], "relaxed_in": "r²SCAN+rVV10", "starting_structure": "a calculated one from the Open Quantum Materials Database"}, "ground_state": {"method": "r²SCAN+rVV10", "program": "dft", "energy_above_hull_meV_per_atom": 119, "magnetic_order": "none"}, "notes_on_the_results": {"notes": ["The field's k-mesh was a little too coarse. So HSE06's response is corrected by two thirds of the change that r²SCAN shows from that mesh to a converged one, since HSE06's electronic permittivity changed by about that share in our tests. Uncorrected, the mean electronic permittivity is 4.36.", "The structure's stability wasn't tested in HSE06. In r²SCAN+rVV10 a vibration at Γ is imaginary, at 99i cm⁻¹.", "The remaining notes are on the crystal's structure and ground state.", "The crystal's relaxation began in space group Pm with 8 atoms in the primitive cell, and ended within 0.03 Å of the higher symmetry of space group Pmm2."]}, "run_times": {"this_property": ["HSE06 single point (8 atoms, 18 k-points): 29 s on 16 vCPUs (Intel Xeon).", "HSE06 DFPT permittivity and Born charges with their ground state (8 atoms, 18 k-points): 9.2 min on 16 vCPUs (Intel Xeon).", "r²SCAN DFPT permittivity and Born charges with their ground state (8 atoms, 18 k-points): 2.1 min on 4 vCPUs (Intel Xeon).", "r²SCAN DFPT permittivity and Born charges with their ground state (8 atoms, 60 k-points, 240-point k-mesh for the field's response in a reduced basis, 576-point k-mesh for the sum of the electric susceptibility): 2.9 min on 16 vCPUs (Intel Xeon).", "Together these used 3.5 vCPU-hours."]}}